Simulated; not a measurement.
{"formula": "Ba2CuO4", "space_group": "I4/mmm", "property": "orbital make-up of the electronic states", "method": {"name": "r²SCAN, with Löwdin's projections of the states", "program": "our DFT code", "known_error": "In our tests on 61 crystals, our DFT code and VASP agreed within 0.05 eV on a centre and 1 point on a share nine times in ten, but another choice of orbitals often changes a share by 10 to 60% of itself, and typically moves a centre by 0.1 eV, or by 0.3 for an early metal's d and 0.7 for a metal's p."}, "notes": ["Our DFT code projects the states on free atoms' orbitals, made orthogonal by Löwdin's method, and our own script averages over energy, so counts and shares are approximate.", "A shell's centre is the mean energy of the middle 80% of its filled states, over all its element's atoms, and its marks are the means around their 10% and 90% points. Its count includes its share of the bonds, so a formally empty shell has one too.", "What a shell has below the lowest energy that is counted, as in the 2s bands of N, O and F, is left out, so its count can be short.", "Energies are from the Fermi level, and states are counted down to −12 eV, or −17 for Ba 5p. A shell may have gaps between its marks, so its centre is a mean and needn't be a level. Weight in a distant band can pull a mark far out, and the centre too.", "Densities of states are of both spins, and are converged to about 5%, except beside narrow peaks and in dips. Those at the Fermi level are averaged over about 0.1 eV, so beside a steep edge they take in its tail.", "The rest of the states lies in shells that aren't named, such as most elements' outer s, or in no orbital, as between the atoms. Most metals' empty p shells aren't projected on, so their neighbours' counts and shares take in part of that weight.", "The empty d shell of Ba is projected on for the shares, and not for the counts.", "The d shell of Ba is wide enough to take in part of the neighbours' states, so its weight at the Fermi level can be too high.", "These states are calculated without spin–orbit coupling, which would split Ba 5p."], "caution": "The crystal's structure or ground state is in some doubt; see the notes after the results.", "structure": {"cell": {"a": 4.007, "c": 12.924}, "sites": [["Ba", "4e", 0, 0, 0.3583], ["Cu", "2a", 0, 0, 0], ["O", "4c", 0, 0.5, 0], ["O", "4e", 0, 0, 0.1468]], "relaxed_in": "r²SCAN", "starting_structure": "a calculated one from the Alexandria database"}, "values": {"filled_shells": {"Ba 5p": {"electrons_per_atom": 5.9, "centre_eV": -10.38, "lower_mark_eV": -10.9, "upper_mark_eV": -9.1}, "Cu 3d": {"electrons_per_atom": 8.9, "centre_eV": -3.57, "lower_mark_eV": -4.7, "upper_mark_eV": -1.1}, "O 2p": {"electrons_per_atom": 5.1, "centre_eV": -1.71, "lower_mark_eV": -4.6, "upper_mark_eV": -0.4}}, "states_at_the_fermi_level_per_eV_per_atom": 0.34, "mean_states_per_eV_per_atom_in_ranges_from_the_fermi_level": {"−1.5 to 0 eV": 1.43, "−0.3 to 0 eV": 0.84, "0 to 0.3 eV": 0.19, "0 to 1.5 eV": 0.23}, "shares_at_the_fermi_level_percent": {"O 2p": 84, "Cu 3d": 10, "Ba 5d": 1, "the rest": 5}, "states_at_the_fermi_level_per_eV_per_atom_of_its_element": {"Ba 5d": 0.017, "Cu 3d": 0.24, "O 2p": 0.49}}, "ground_state": {"method": "r²SCAN", "program": "our DFT code", "energy_above_hull_meV_per_atom": 64, "magnetic_order": "none"}, "notes_on_the_results": {"notes": ["Within 1.5 eV of the Fermi level the density of states, per eV and atom and averaged over about 0.1 eV, is highest (1.98) at −0.95 eV. It stays above half of that from −1.58 to −0.18 eV. Within 1.5 eV of the Fermi level it is lowest (0.17) at +0.40 eV.", "The remaining notes are on the crystal's structure and ground state.", "By the formula's charges, there are holes on its Cu or its anions, which r²SCAN may spread too far. So the real crystal may have moments or a gap, as most other salts with such holes do in our calculations."]}, "run_times": {"this_property": ["Our DFT code, r²SCAN single point with density of states, 2 runs (7 atoms, 9×9×9 k-mesh, 17×17×17 k-mesh for the density of states): 11 to 12 s each on 16 vCPUs (AMD EPYC).", "Of these, the runs added for the analysis of the shells (methods run: r²SCAN) used 2.9 vCPU-minutes.", "Of these, the runs added for the analysis of the Fermi level (methods run: r²SCAN) used 3.2 vCPU-minutes.", "A calculation may also rest on runs that weren't added for it."]}}